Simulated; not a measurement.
{"formula": "NaHgRhF6", "space_group": "P-31c", "property": "relaxed structure and formation energy", "method": {"name": "r²SCAN", "program": "dft", "known_error": "On oxides and halides in our tests, it missed measured formation enthalpies by 0.07 eV per atom and volumes by 1% on average. Its competing phases and elements may have used any of our builds. Put on one zero, their energies agreed within 0.13 meV per atom in nine of ten, but about one magnetic run in fifty ended in another state."}, "notes": ["A learned potential took the relaxation's first steps, and DFT finished it. No distortion of lower symmetry was looked for, except any that an order of spins or orbitals brings, so the crystal may be unstable against one.", "The values with spin–orbit coupling rest on a further run, with no atom moved. All the others leave it out.", "The hull is built from a list of measured and predicted phases of these elements, in the same method. Most of those were relaxed by a learned potential and then loosely by DFT, which in a few left the potential's cell as it was.", "In our tests the cohesive energies of 22 transition metals missed by 0.4 eV per atom on average, and a compound carries its elements' errors in proportion.", "The formation energy is relative to bcc Na, solid Hg, fcc Rh and F₂ molecules.", "Our list of phases has no other structure of this formula, so none was compared.", "In our tests on compounds of Rh, Ir, Pd, Pt or Au with oxygen or a halogen, the gap in r²SCAN was typically 30 to 50% narrower than HSE06's, which may itself be too wide."], "structure": {"cell": {"a": 5.542, "c": 9.368}, "sites": [["Na", "2c", "1/3", "2/3", 0.25], ["Hg", "2b", 0, 0, 0], ["Rh", "2d", "2/3", "1/3", 0.25], ["F", "12i", 0.0352, 0.371, 0.6318]], "relaxed_in": "r²SCAN", "before_relaxation": {"source": "a calculated one from the Alexandria database", "space_group": "P-31c", "cell": {"a": 5.647, "c": 9.537}, "sites": [["Na", "2c", "1/3", "2/3", 0.25], ["Hg", "2b", 0, 0, 0], ["Rh", "2d", "2/3", "1/3", 0.25], ["F", "12i", 0.0363, 0.3732, 0.6319]]}}, "values": {"formation_energy_eV_per_atom": -2.022, "energy_above_hull_meV_per_atom": 11, "cohesive_energy_eV_per_atom": 3.38, "band_gap_eV": 1.63, "gap_is_direct": false, "least_direct_gap_eV": 1.65, "density_g_per_cm3": 5.87, "volume_Å3_per_atom": 13.84, "magnetic_order": "none", "formation_energy_with_spin_orbit_eV_per_atom": -2.017, "band_gap_with_spin_orbit_eV": 1.53, "least_direct_gap_with_spin_orbit_eV": 1.56, "dimensions_of_bonding": 3, "is_polar": false, "nearest_neighbours_Å": {"Rh–F": 1.98, "Na–F": 2.24, "Hg–F": 2.32}, "neighbours": {"Na": "6 F at 2.24 Å [NaF₆ octahedron, angles 76 to 98°]", "Hg": "6 F at 2.32 Å [HgF₆ octahedron, angles 86 to 94°]", "Rh": "6 F at 1.98 Å [RhF₆ octahedron]", "F": "1 Rh at 1.98 Å, 1 Na at 2.24 Å and 1 Hg at 2.32 Å"}, "shortest_distances_of_other_pairs_Å": {"Na–Rh": 3.2, "Na–Hg": 3.97, "Hg–Rh": 3.97}, "lowest_mixture_of_other_formulas": [{"formula": "NaRhF4", "space_group": "P2_1/c", "share_of_atoms": 0.667, "formation_energy_eV_per_atom": -2.243, "structure_is_by_analogy": true}, {"formula": "HgF2", "space_group": "Fm-3m", "share_of_atoms": 0.333, "formation_energy_eV_per_atom": -1.614, "structure_is_from": "the Materials Project"}], "energy_above_that_mixture_meV_per_atom": 11}, "notes_on_the_results": {"notes": ["Through its 6 F, Na shares edges with 3 Rh, and corners with 6 Hg. Through its 6 F, Hg shares corners with 6 Na and 6 Rh. Through its 6 F, Rh shares edges with 3 Na, and corners with 6 Hg.", "No moments survive from a start with parallel spins.", "The band gap is indirect, from Γ to a point near k = (0.66, −0.33, 0.31). The least direct gap lies at a point near k = (0.65, −0.3, 0.34). Here k is in the reciprocal axes of the conventional cell."]}, "run_times": {"relaxation_and_ground_state": ["The learned potential PET-MAD, first guess at the structure, which DFT may not use (18 atoms): 15 s on 4 vCPUs (AMD EPYC).", "r²SCAN single point, 3 runs (18 atoms): from 8 s (24 k-points) to 13 s (196 k-points) on 4 vCPUs (Intel Xeon), summing to 33 s.", "r²SCAN relaxation (18 atoms, 48 k-points, 6 steps): 18 s on 4 vCPUs (AMD EPYC).", "r²SCAN single point with band energies (18 atoms, 48 k-points, bands at 52 k-points): 8 s on 16 vCPUs (AMD EPYC).", "r²SCAN single point with band energies, 2 runs (18 atoms, 48 k-points): 11 s (bands at 28 k-points) and 16 s (bands at 42 k-points) on 4 vCPUs.", "r²SCAN+SOC single point with band energies (18 atoms, 24 k-points, bands at 9 k-points): 6 s on 16 vCPUs (AMD EPYC).", "Together these used 9.9 vCPU-minutes."]}}